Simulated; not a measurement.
{"formula": "BaSrCuSi3", "space_group": "Fmmm", "property": "relaxed structure and formation energy", "method": {"name": "r²SCAN", "program": "dft", "known_error": "On alloys and other crystals with few anions or none in our tests, it missed measured formation enthalpies by 0.05 eV per atom and volumes by 1.5% on average. Its competing phases and elements may have used any of our builds. Put on one zero, their energies agreed within 0.13 meV per atom in nine of ten, but about one magnetic run in fifty ended in another state."}, "notes": ["A learned potential took the relaxation's first steps, and DFT finished it. No distortion of lower symmetry was looked for, except any that an order of spins or orbitals brings, so the crystal may be unstable against one.", "The hull is built from a list of measured and predicted phases of these elements, in the same method. Most of those were relaxed by a learned potential and then loosely by DFT, which in a few left the potential's cell as it was.", "In our tests the cohesive energies of 22 transition metals missed by 0.4 eV per atom on average, and a compound carries its elements' errors in proportion.", "The states at the Fermi level are averaged over about 0.1 eV.", "A label such as Si1 counts that element's sites, in the structure's order.", "The formation energy is relative to bcc Ba, fcc Sr (ferromagnetic in r²SCAN, unlike the real metal; the moments lower that metal by about 8 meV per Sr atom), fcc Cu and diamond Si."], "structure": {"cell": {"a": 8.244, "b": 9.677, "c": 14.436}, "sites": [["Ba", "8f", 0.25, 0.25, 0.25], ["Sr", "8h", 0, 0.2437, 0], ["Cu", "8i", 0, 0, 0.3347], ["Si", "8i", 0, 0, 0.1642], ["Si", "16n", 0.2462, 0, 0.4179]], "relaxed_in": "r²SCAN", "before_relaxation": {"source": "a calculated one from the Open Quantum Materials Database", "space_group": "Fmmm", "cell": {"a": 8.303, "b": 9.668, "c": 14.519}, "sites": [["Ba", "8f", 0.25, 0.25, 0.25], ["Sr", "8h", 0, 0.2439, 0], ["Cu", "8i", 0, 0, 0.3349], ["Si", "8i", 0, 0, 0.1642], ["Si", "16n", 0.2474, 0, 0.418]]}}, "values": {"formation_energy_eV_per_atom": -0.506, "energy_above_hull_meV_per_atom": 18, "cohesive_energy_eV_per_atom": 4.13, "band_gap_eV": 0.0, "states_at_fermi_level_per_eV_per_atom": 0.15, "unenhanced_sommerfeld_coefficient_mJ_per_K2_per_mol_of_atoms": 0.35, "density_g_per_cm3": 4.3, "volume_Å3_per_atom": 23.99, "magnetic_order": "none", "dimensions_of_bonding": 3, "is_polar": false, "nearest_neighbours_Å": {"Cu–Si": 2.36, "Si–Si": 2.37, "Sr–Si": 3.34, "Ba–Cu": 3.41}, "neighbours": {"Ba": "4 Cu at 3.41 Å, 8 Si (4 at 3.41 and 4 at 3.42 Å), 2 Ba at 4.12 Å and 4 Sr at 4.16 Å", "Sr": "10 Si (2 at 3.34, 4 at 3.37 and 4 at 3.42 Å), 2 Cu at 3.44 Å, 2 Sr at 4.12 Å and 4 Ba at 4.16 Å", "Cu": "3 Si (2 at 2.36 and 1 at 2.46 Å), 4 Ba at 3.41 Å and 2 Sr at 3.44 Å", "Si1": "2 Si at 2.40 Å, 1 Cu at 2.46 Å, 2 Sr at 3.34 Å and 4 Ba at 3.41 Å", "Si2": "1 Cu at 2.36 Å, 2 Si at 2.37 and 2.40 Å, 4 Sr (2 at 3.37 and 2 at 3.42 Å) and 2 Ba at 3.42 Å"}, "lowest_mixture_of_other_formulas": [{"formula": "Ba2CuSi3", "space_group": "Fddd", "share_of_atoms": 0.5, "formation_energy_eV_per_atom": -0.499, "structure_is_by_analogy": true}, {"formula": "Sr2CuSi3", "space_group": "Fmmm", "share_of_atoms": 0.5, "formation_energy_eV_per_atom": -0.549, "structure_is_from": "OQMD"}], "energy_above_that_mixture_meV_per_atom": 18}, "notes_on_the_results": {"notes": ["Another structure of this formula, one from OQMD in space group Fmmm too but with its atoms arranged differently, lies 14 meV per atom below the crystal. That structure has a formation energy of −0.520 eV per atom and 24.0 Å³ per atom, and is listed with 12 atoms in its primitive cell. On its own mesh of k-points, that structure's gap is zero in r²SCAN.", "No moments survive from a start with parallel spins.", "It has no gap, as the valence and conduction bands overlap, by at least 0.44 eV."]}, "run_times": {"relaxation_and_ground_state": ["The learned potential PET-MAD, first guess at the structure, which DFT may not use (12 atoms): 12 s on 4 vCPUs (AMD EPYC).", "r²SCAN single point, 4 runs (12 atoms): from 11 s (128 k-points, light settings) to 24 s (300 k-points) on 4 vCPUs (AMD EPYC), summing to 71 s.", "r²SCAN relaxation (12 atoms, 144 k-points, 5 steps): 13 s on 16 vCPUs (AMD EPYC).", "r²SCAN single point with band energies, 2 runs (12 atoms, 144 k-points): 19 s (bands at 137 k-points) and 21 s (bands at 452 k-points) on 16 vCPUs (AMD EPYC).", "r²SCAN single point with band energies, 2 runs (12 atoms, 144 k-points): 14 s (bands at 8 k-points) and 19 s (bands at 24 k-points) on 4 vCPUs (AMD EPYC).", "Together these used 22 vCPU-minutes."]}}